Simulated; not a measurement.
{"formula": "Na2Cu(CO3)2·3H2O", "space_group": "P2_1/c", "property": "electric field gradients and quadrupole couplings", "method": {"name": "r²SCAN+U+rVV10 (U = 3 eV on Cu)", "program": "dft", "known_error": "In our tests on 74 crystals, none a known magnet or with a U, 83 quadrupole couplings lay typically 10% from the measured ones, but small ones can be far off, and in four salts with nearly degenerate d orbitals Fe's Mössbauer splittings were mostly 1.6 to 3 times too large."}, "notes": ["The gradients are for atoms at rest. Vzz is the tensor's principal value of largest size. A coupling is the size of eQVzz/h, for the isotope's tabulated quadrupole moment Q (Stone, IAEA, INDC(NDS)-0833, 2021). A site's number counts its element's sites in the structure's order.", "The gradients are those of the magnetic state, whose order, uneven filling of the orbitals or slight distortion can give a site a gradient or an asymmetry that the structure's symmetry forbids. Where it makes a site's atoms differ, the largest is given. An NQR line leaves out the hyperfine field of that order, which would split it.", "Our tests had no ²H. Where water or a CH₃, NH₃ or NH₄ group turns, a measured coupling is an average, and can be far smaller.", "The remaining notes are on the crystal's structure and ground state.", "In our tests on ten oxides and oxychlorides of divalent Cu, the gap in r²SCAN with a U missed measured ones by 0.4 eV on average, and was from 1.0 too narrow to 0.4 too wide.", "r²SCAN+U+rVV10 can choose the wrong magnetic order, or give one to a crystal that really has none."], "caution": "Some of these results are doubtful; see the notes after them.", "structure": {"cell": {"a": 9.613, "b": 6.037, "c": 16.167, "beta": 123.54}, "sites": [["Na", "4e", 0.0358, 0.2335, 0.201], ["Na", "4e", 0.2949, 0.0231, 0.9035], ["Cu", "4e", 0.2993, 0.5005, 0.1769], ["H", "4e", 0.0229, 0.2409, 0.0142], ["H", "4e", 0.1467, 0.0694, 0.0914], ["H", "4e", 0.2759, 0.5501, 0.8904], ["H", "4e", 0.2927, 0.6093, 0.9888], ["H", "4e", 0.4332, 0.0179, 0.121], ["H", "4e", 0.45, 0.2483, 0.5899], ["C", "4e", 0.0915, 0.7379, 0.1686], ["C", "4e", 0.442, 0.149, 0.3256], ["O", "4e", 0.0175, 0.1416, 0.8354], ["O", "4e", 0.1154, 0.2254, 0.0841], ["O", "4e", 0.1429, 0.7426, 0.6087], ["O", "4e", 0.1663, 0.5795, 0.2333], ["O", "4e", 0.2362, 0.6552, 0.9197], ["O", "4e", 0.3154, 0.1489, 0.3303], ["O", "4e", 0.4311, 0.5186, 0.118], ["O", "4e", 0.4457, 0.0942, 0.0728], ["O", "4e", 0.4578, 0.2221, 0.7674]], "relaxed_in": "r²SCAN+U+rVV10 (U = 3 eV on Cu)", "starting_structure": "a measured one from the Crystallography Open Database"}, "values": {"sites": {"Na1": {"Vzz_1e21_V_per_m2": 0.5, "asymmetry": 0.77, "isotope": "23Na", "quadrupole_coupling_size_MHz": 1.26, "highest_NQR_line_MHz": 0.688}, "Na2": {"Vzz_1e21_V_per_m2": -0.41, "asymmetry": 0.69, "isotope": "23Na", "quadrupole_coupling_size_MHz": 1.03, "highest_NQR_line_MHz": 0.556}, "Cu": {"Vzz_1e21_V_per_m2": -16.4, "asymmetry": 0.17, "Vzz_axis": "at 87° to its shortest bond (to O)", "isotope": "63Cu", "quadrupole_coupling_size_MHz": 87.5, "highest_NQR_line_MHz": 43.9}, "H1": {"Vzz_1e21_V_per_m2": 3.32, "asymmetry": 0.14, "isotope": "2H", "quadrupole_coupling_size_MHz": 0.229, "highest_NQR_line_MHz": 0.18}, "H2": {"Vzz_1e21_V_per_m2": 3.7, "asymmetry": 0.12, "isotope": "2H", "quadrupole_coupling_size_MHz": 0.256, "highest_NQR_line_MHz": 0.2}, "H3": {"Vzz_1e21_V_per_m2": 3.15, "asymmetry": 0.14, "isotope": "2H", "quadrupole_coupling_size_MHz": 0.218, "highest_NQR_line_MHz": 0.171}, "H4": {"Vzz_1e21_V_per_m2": 3.72, "asymmetry": 0.11, "isotope": "2H", "quadrupole_coupling_size_MHz": 0.257, "highest_NQR_line_MHz": 0.2}, "H5": {"Vzz_1e21_V_per_m2": 4.08, "asymmetry": 0.11, "isotope": "2H", "quadrupole_coupling_size_MHz": 0.282, "highest_NQR_line_MHz": 0.219}, "H6": {"Vzz_1e21_V_per_m2": 3.23, "asymmetry": 0.14, "isotope": "2H", "quadrupole_coupling_size_MHz": 0.223, "highest_NQR_line_MHz": 0.175}, "C1": {"Vzz_1e21_V_per_m2": 2.92, "asymmetry": 0.34}, "C2": {"Vzz_1e21_V_per_m2": 2.89, "asymmetry": 0.27}, "O1": {"Vzz_1e21_V_per_m2": -11.9, "asymmetry": 0.86, "isotope": "17O", "quadrupole_coupling_size_MHz": 7.37, "highest_NQR_line_MHz": 1.99}, "O2": {"Vzz_1e21_V_per_m2": -14.1, "asymmetry": 0.72, "isotope": "17O", "quadrupole_coupling_size_MHz": 8.7, "highest_NQR_line_MHz": 2.41}, "O3": {"Vzz_1e21_V_per_m2": 10.5, "asymmetry": 0.19, "isotope": "17O", "quadrupole_coupling_size_MHz": 6.51, "highest_NQR_line_MHz": 1.94}, "O4": {"Vzz_1e21_V_per_m2": 10.6, "asymmetry": 0.16, "isotope": "17O", "quadrupole_coupling_size_MHz": 6.58, "highest_NQR_line_MHz": 1.96}, "O5": {"Vzz_1e21_V_per_m2": -13.2, "asymmetry": 0.83, "isotope": "17O", "quadrupole_coupling_size_MHz": 8.15, "highest_NQR_line_MHz": 2.22}, "O6": {"Vzz_1e21_V_per_m2": -12.2, "asymmetry": 0.9, "isotope": "17O", "quadrupole_coupling_size_MHz": 7.52, "highest_NQR_line_MHz": 2.02}, "O7": {"Vzz_1e21_V_per_m2": 11.9, "asymmetry": 0.39, "isotope": "17O", "quadrupole_coupling_size_MHz": 7.34, "highest_NQR_line_MHz": 2.14}, "O8": {"Vzz_1e21_V_per_m2": -14.0, "asymmetry": 0.82, "isotope": "17O", "quadrupole_coupling_size_MHz": 8.67, "highest_NQR_line_MHz": 2.36}, "O9": {"Vzz_1e21_V_per_m2": 11.9, "asymmetry": 0.52, "isotope": "17O", "quadrupole_coupling_size_MHz": 7.39, "highest_NQR_line_MHz": 2.12}}}, "ground_state": {"method": "r²SCAN+U+rVV10", "program": "dft", "energy_above_hull_meV_per_atom": 8, "magnetic_order": "ferromagnetic", "kind_of_order_is_decided_in_this_method": false}, "notes_on_the_results": {"notes": ["By Löwdin's projections, Cu's d orbitals hold 9.29 electrons, and dxy + dx²−y² − (dxz + dyz)/2 − dz² is −0.65, with z along the axis of Vzz. These counts move charge from anions to cations, so they compare only between sites with like neighbours, and to about 0.03 electron. A positive imbalance makes Vzz more positive, but uneven p orbitals, which aren't counted, often outweigh it.", "Where the asymmetry is near 1, Vzz's sign and axis say little.", "The remaining notes are on the crystal's structure and ground state.", "The magnetic order is undecided, since the lowest states are too close to rank with confidence.", "The electrons with a U may settle in several states, and this is the lowest that a search found in this cell."]}, "run_times": {"this_property": ["r²SCAN+U+rVV10 single point with electric field gradients (80 atoms, 48 k-points, spin-polarised): 2.9 min on 16 vCPUs (Intel Xeon).", "r²SCAN+U+rVV10 single point (80 atoms, 48 k-points, spin-polarised): 3.6 min on 16 vCPUs (Intel Xeon).", "Together these used 1.7 vCPU-hours."]}}